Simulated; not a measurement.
{"formula": "Cr12Al17", "space_group": "I-43m", "property": "magnetic ground state among collinear orders", "method": {"name": "r²SCAN", "program": "dft", "known_error": "On metals of V to Ni other than oxides and halides in our tests, it told rightly whether a magnet has a net moment or is an antiferromagnet in 82 of 96, made strong magnets' net moments 14% too large on average, and gave moments to 13 of 22 that have no magnetic order. Its competing phases and elements may have used any of our builds. Put on one zero, their energies agreed within 0.13 meV per atom in nine of ten, but about one magnetic run in fifty ended in another state."}, "notes": ["The moments are spins alone, and a site's is that within a sphere whose radius is about 0.4 of its atom's shortest bond.", "A label such as Al3 counts that element's sites, in the structure's order.", "r²SCAN puts the magnetic metals Cr, Fe and Co too low in energy beside many of their compounds, so one that has been made can seem unstable, most of all where that element is among its competing phases.", "Plain r²SCAN's moments in the antiferromagnetic metals that we tested were about right where the measured ones are large, but 1 to 2 μB too high where those are about 2 μB or less. Plain r²SCAN also gives moments, small or large, to many metals that have no magnetic order.", "r²SCAN's large moments on Cr made several metals' volumes over 5% too large in our tests."], "caution": "Some of these results are doubtful; see the notes after them.", "structure": {"cell": {"a": 9.51}, "sites": [["Cr", "24g", 0.0875, 0.0875, 0.276], ["Al", "2a", 0, 0, 0], ["Al", "8c", 0.3247, 0.3247, 0.3247], ["Al", "24g", 0.1398, 0.1398, 0.5435]], "relaxed_in": "r²SCAN", "starting_structure": "a calculated one from the Open Quantum Materials Database"}, "values": {"magnetic_order": "antiferromagnetic", "kind_of_order_is_decided_in_this_method": true, "net_moment_μB_per_formula_unit": 0.0, "site_moments_μB": {"Cr": [2.57, -2.57, 2.52, -2.52, 2.47, -2.47], "Al3": 0.0}, "list_of_orders": [{"order": "the ground state's order (spins opposed in all of the Cr–Cr pairs at 2.35 Å, 2/3 at 2.54 Å and 1/3 at 4.47 Å)", "energy_meV_per_magnetic_atom": -463}, {"order": "spins opposed in all of the Cr–Cr pairs at 2.35 Å, 2/3 at 2.54 Å and 2/3 at 4.47 Å", "energy_meV_per_magnetic_atom": -454}, {"order": "spins opposed in 2/3 of the Cr–Cr pairs at 2.35 Å, 2/3 at 2.54 Å and 2/3 at 4.47 Å", "energy_meV_per_magnetic_atom": -346}, {"order": "spins opposed in 2/3 of the Cr–Cr pairs at 2.35 Å, none at 2.54 Å and 2/3 at 4.47 Å", "energy_meV_per_magnetic_atom": -223}, {"order": "parallel spins", "energy_meV_per_magnetic_atom": 0}]}, "ground_state": {"method": "r²SCAN", "program": "dft", "energy_above_hull_meV_per_atom": 220}, "notes_on_the_results": {"notes": ["By their coarse meshes of k-points, the list's energies can be several meV off.", "Spins are opposed in all of the Cr–Cr pairs at 2.35 Å and in 2/3 at 2.54 Å.", "This is the lowest state found from 51 collinear starts. The list's distances and energies, per Cr, are from rougher runs with fewer k-points, on one structure close to the final one. With the two compared states relaxed and with the full k-points, this state lies 166 meV per Cr below the state without moments. The list leaves out further states, from −163 up.", "By our own fit to the orders' energies, the couplings compete. So a non-collinear order, which this search leaves out, is likely to be lower.", "In its magnetic order, a distortion strains the crystal by up to 0.3% and shifts atoms by up to 0.09 Å, which is averaged out in the structure that is given."]}}